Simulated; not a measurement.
{"formula": "Sc6Ir5Zn", "space_group": "Immm", "property": "orbital make-up of the electronic states", "method": {"name": "r²SCAN, with Löwdin's projections of the states", "program": "our DFT code", "known_error": "In our tests on 61 crystals, our DFT code and VASP agreed within 0.05 eV on a centre and 1 point on a share nine times in ten, but another choice of orbitals often changes a share by 10 to 60% of itself, and typically moves a centre by 0.1 eV, or by 0.3 for an early metal's d and 0.7 for a metal's p."}, "notes": ["Our DFT code projects the states on free atoms' orbitals, made orthogonal by Löwdin's method, and our own script averages over energy, so counts and shares are approximate.", "A shell's centre is the mean energy of the middle 80% of its filled states, over all its element's atoms, and its marks are the means around their 10% and 90% points. Its count includes its share of the bonds, so a formally empty shell has one too.", "In our tests against measurement (in arXiv:1505.05245 and arXiv:2007.11150), r²SCAN put the d states of Zn and Cd 1.6 to 3.2 eV too high.", "Energies are from the Fermi level, and states are counted down to −12 eV, or −17 for Sc 3d and Zn 3d. A shell may have gaps between its marks, so its centre is a mean and needn't be a level. Weight in a distant band can pull a mark far out, and the centre too.", "Densities of states are of both spins, and are converged to about 5%, except beside narrow peaks and in dips. Those at the Fermi level are averaged over about 0.1 eV, so beside a steep edge they take in its tail.", "The rest of the states lies in shells that aren't named, such as most elements' outer s, or in no orbital, as between the atoms. Most metals' empty p shells aren't projected on, so their neighbours' counts and shares take in part of that weight.", "The d shell of Sc is wide enough to take in part of the neighbours' states, so its weight in the filled states and at the Fermi level can be too high.", "These states are calculated without spin–orbit coupling, which would split Ir 5d."], "structure": {"cell": {"a": 4.58, "b": 6.389, "c": 13.775}, "sites": [["Sc", "4g", 0, 0.2465, 0], ["Sc", "8l", 0, 0.2514, 0.3317], ["Ir", "2b", 0, 0.5, 0.5], ["Ir", "4i", 0, 0, 0.1663], ["Ir", "4j", 0.5, 0, 0.3346], ["Zn", "2c", 0.5, 0.5, 0]], "relaxed_in": "r²SCAN", "starting_structure": "a calculated one from the Alexandria database"}, "values": {"filled_shells": {"Sc 3d": {"electrons_per_atom": 1.9, "centre_eV": -2.69, "lower_mark_eV": -4.7, "upper_mark_eV": -0.5}, "Ir 5d": {"electrons_per_atom": 8.1, "centre_eV": -2.96, "lower_mark_eV": -4.3, "upper_mark_eV": -1.7}, "Zn 3d": {"electrons_per_atom": 9.9, "centre_eV": -7.54, "lower_mark_eV": -7.6, "upper_mark_eV": -7.5}}, "states_at_the_fermi_level_per_eV_per_atom": 0.37, "mean_states_per_eV_per_atom_in_ranges_from_the_fermi_level": {"−1.5 to 0 eV": 0.42, "−0.3 to 0 eV": 0.42, "0 to 0.3 eV": 0.28, "0 to 1.5 eV": 0.55}, "shares_at_the_fermi_level_percent": {"Sc 3d": 44, "Ir 5d": 20, "the rest": 35}, "states_at_the_fermi_level_per_eV_per_atom_of_its_element": {"Sc 3d": 0.33, "Ir 5d": 0.18, "Zn 3d": 0.019}}, "ground_state": {"method": "r²SCAN", "program": "our DFT code", "energy_above_hull_meV_per_atom": 7, "magnetic_order": "none"}, "notes_on_the_results": {"notes": ["Within 1.5 eV of the Fermi level the density of states, per eV and atom and averaged over about 0.1 eV, is highest (0.92) at the upper end of that range. Within 1.5 eV of the Fermi level it is lowest (0.17) at +0.35 eV."]}, "run_times": {"this_property": ["Our DFT code, r²SCAN single point with density of states (12 atoms, 8×8×8 k-mesh, 15×15×15 k-mesh for the density of states): 59 s on 16 vCPUs (AMD EPYC)."]}}